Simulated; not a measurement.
{"formula": "ZnInGaO4", "space_group": "R3m", "property": "a dopant's or impurity's charge states, levels and formation energy", "of": {"defect": "Ce on In's site"}, "series": ["Guests on In's site in ZnInGaO4 (R3m)", "Ce on In's site in different crystals"], "results": {"r²SCAN": {"method": {"name": "r²SCAN supercell at one k-point, searched from several starting structures in PBEsol, corrected for its size, and set against HSE06's band edges, with the energies of the states that are stable or nearly so from a larger supercell of 175 atoms", "program": "VASP 6.6.1 for the supercells and the alignment of the band edges, and our DFT code for the host's permittivities, gap in HSE06 and competing phases, with our own scripts for the search, the relaxations and the size correction", "known_error": "Levels of a 4f shell weren't checked against measurement. In r²SCAN, Eu's lay 1.1 and 2.9 eV nearer the valence band, in two crystals, than an empirical model of spectra puts them. Formation energies were checked only for 8 interstitial 3d metals in Si, and were 0.43 eV (16%) from measured ones on average, and mostly too low.", "formation_energies": "They are VASP's, all raised by 0.01 eV, which is our DFT code's difference from it on single points at a charge of +1, each with its own elements. That is because VASP's PAW files here are lighter."}, "values": {"host_band_gap_in_HSE06_eV": 3.03, "stable_charges": [1, 0], "further_charges_may_be_stable": true, "transition_levels": [{"charges": "+1/0", "above_valence_band_eV": null, "below_conduction_band_eV": null}], "formation_energy_with_fermi_level_at_valence_band_top_eV": {"+1": -1.77, "0": null}, "formation_energy_with_fermi_level_in_mid_gap_eV": -0.25, "growth_for_these_energies": {"favours_the_defect": "most", "chemical_potentials_from_elements_at_0_K_eV": {"Ce": -5.03, "In": -0.02}, "in_equilibrium_with": ["the phases into which the crystal would decompose, in its place", "solid InO from Alexandria", "solid In₂O₃ from the Materials Project", "solid CeO₂ from the Materials Project"]}, "unpaired_electrons": {"+1": 0, "0": 1}}, "bader_charges": {"method": "Bader's partition of r²SCAN's density in our DFT code, on VASP's structures and spins, in units of e. They are usually much smaller than formal charges.", "by_the_cell's_charge": {"+1": {"guest": 2.4, "atom_that_it_replaces": 1.96, "nearest_neighbours": [{"element": "O", "count": 6, "mean_charge": -1.28, "in_the_perfect_crystal": -1.31}]}}}, "second_code": {"method": "Our DFT code repeated the stable states in r²SCAN as single points on VASP's structures and spins, with its own PAW files and its own energies of the elements. It then searched each for a lower electronic state, with the spin free and the atoms held. The structures, the band edges, any change in a larger supercell and any hydrogen-like estimate are taken from the first calculation, so those aren't checked. For a localised carrier only the closed shell at its structure was repeated, since its energy is taken from that.", "formation_energy_from_the_elements_in_mid_gap": {"VASP_eV": -5.27, "dft_eV": -5.25, "difference_as_percent": 0.3}, "search_by_charge": {"+1": "It found no state more than 0.05 eV lower."}}}, "HSE06": {"method": {"name": "HSE06 supercell at one k-point, with the atoms relaxed from where r²SCAN left them after a search in PBEsol, and corrected for its size, with r²SCAN's changes of energy in a larger supercell of 175 atoms", "program": "Our DFT code, after the semilocal runs in VASP 6.6.1, with our own scripts for the search, the relaxations and the size correction", "known_error": "Levels of a 4f shell weren't checked against measurement. In r²SCAN, Eu's lay 1.1 and 2.9 eV nearer the valence band, in two crystals, than an empirical model of spectra puts them."}, "values": {"host_band_gap_eV": 3.06, "stable_charges": [1, 0], "further_charges_may_be_stable": true, "transition_levels": [{"charges": "+1/0", "above_valence_band_eV": 2.72, "below_conduction_band_eV": 0.34}], "capture_of_a_carrier": {"charge_before": 0, "captures": "hole", "zero_phonon_line_eV": 2.72, "relaxation_energy_eV": 1.06, "mean_phonon_energy_meV": 64, "huang_rhys_factor": 16.6, "classical_barrier_to_nonradiative_capture_eV": 0.65, "emission_peak_if_radiative_eV": 1.66, "emission_width_at_300_K_eV": 0.67}}}, "DD-RSH-CAM": {"method": {"name": "DD-RSH-CAM supercell at one k-point, with the atoms relaxed from where r²SCAN left them after a search in PBEsol, and corrected for its size, with r²SCAN's changes of energy in a larger supercell of 175 atoms", "program": "Our DFT code, after the semilocal runs in VASP 6.6.1, with our own scripts for the search, the relaxations and the size correction", "known_error": "Levels of a 4f shell weren't checked against measurement. In r²SCAN, Eu's lay 1.1 and 2.9 eV nearer the valence band, in two crystals, than an empirical model of spectra puts them."}, "values": {"host_band_gap_eV": 4.49, "stable_charges": [1, 0], "further_charges_may_be_stable": true, "transition_levels": [{"charges": "+1/0", "above_valence_band_eV": 3.86, "below_conduction_band_eV": 0.63}], "capture_of_a_carrier": {"charge_before": 0, "captures": "hole", "zero_phonon_line_eV": 3.86, "relaxation_energy_eV": 1.24, "mean_phonon_energy_meV": 66, "huang_rhys_factor": 18.8, "classical_barrier_to_nonradiative_capture_eV": 1.37, "emission_peak_if_radiative_eV": 2.61, "emission_width_at_300_K_eV": 0.73}}}}, "agreement": "The functionals r²SCAN, HSE06 and DD-RSH-CAM agree that this defect can turn positive (a donor level), and that it is stable at a charge of +1 and 0. A level counts here however deep it is, and needn't dope the crystal. Further charges may be stable in each. The one level that can be compared is (+1/0): HSE06 and DD-RSH-CAM put it 89% and 86% of the way up their gaps, and differ by 3% of the gap. Levels that aren't settled in r²SCAN are left out of this comparison, and may differ more. These results aren't independent: the hybrids start from r²SCAN's structures and spins, or from each other's, and try no other charge, and r²SCAN takes HSE06's band edges.", "formation_energy_from_the_elements_in_mid_gap": {"about": "The guest comes from its element at 0 K, and any atom that it replaces returns to its own, so no compound limits their chemical potentials. The Fermi level is in the middle of HSE06's gap, and each method has its own lowest charge there. The elements have r²SCAN's structures and magnetic orders in each method, but for weak moments and moves worth under 0.05 eV, and any change that r²SCAN found in a larger supercell is added in each. Unless it's noted otherwise, the r²SCAN and rev-vdW-DF2 values are VASP's, shifted by our DFT code's difference from it on single points in r²SCAN. The HSE06 value comes from the same code and supercells as its levels, with no dispersion forces. The rev-vdW-DF2 value comes from single points in VASP on r²SCAN's structures and spins, at each charge within 0.5 eV of the lowest in r²SCAN. HSE06's and rev-vdW-DF2's formation energies haven't been checked against measurements. HSE06's value rests on elemental Ce, and a hybrid is poorly suited to a metal with partly filled d bands.", "r²SCAN": {"program": "VASP, shifted towards our DFT code", "charge": 1, "energy_eV": -5.25}, "HSE06": {"program": "our DFT code", "charge": 1, "energy_eV": -5.93, "by_charge_with_fermi_level_at_valence_band_top_eV": {"+1": -7.46, "0": -4.74}}, "rev-vdW-DF2": {"program": "VASP, shifted towards our DFT code", "charge": 1, "energy_eV": -5.15}, "agreement": {"on_the_sign": "they agree", "spread_eV": 0.78, "spread_as_percent_of_the_mean_size": 14}}, "explaining_quantities": {"about": "These are for the first supercell, and the charges that came out stable, except those whose energy is only an estimate. Each functional relaxes from the last one's structure, and stops once it's predicted to gain under 8 meV more (16 in r²SCAN, after its first step), so distances may be a few hundredths of an Å off its own minimum, or still the last one's. One k-point can split bonds that should be equal, by as much as 6% for a soft centre in a narrow gap, and so a splitting of that size doesn't show a real distortion. A guest's move off its site may be false too. Orbitals are Kohn–Sham ones at the supercell's one k-point, which misses the band edges, and count from that functional's own valence-band top with no correction for the cell's charge, so they aren't transition levels. The nearest atoms needn't all be bonded.", "host_band_edges_on_r²SCAN's_structure_with_the_mean_potentials_aligned": {"r²SCAN": {"valence_band_top_eV": 0.0, "conduction_band_bottom_eV": 1.76}, "HSE06": {"valence_band_top_eV": -0.96, "conduction_band_bottom_eV": 2.07}}, "host_static_permittivity_in_r²SCAN_principal_values": [9.4, 9.4, 13.0], "r²SCAN": {"moments_and_shares": "within VASP's atomic spheres", "nearest_atoms_of_the_replaced_atom_Å": {"O": [2.18, 2.19, 2.19, 2.19, 2.19, 2.19]}, "by_charge": {"+1": {"nearest_atoms_Å": {"O": [2.27, 2.27, 2.27, 2.28, 2.28, 2.28, 2.77]}, "guest_off_its_site_Å": 0.08, "largest_move_of_a_host_atom_Å": 0.19, "the_cell's_moment_μB": 0, "highest_filled_orbital": {"eV": -0.12, "percent_on_the_guest": 0}, "lowest_empty_orbital": {"eV": 1.58, "percent_on_the_guest": 99}}, "0": {"is_settled": false, "nearest_atoms_Å": {"O": [2.32, 2.32, 2.33, 2.33, 2.33, 2.33, 2.8]}, "guest_off_its_site_Å": 0.05, "largest_move_of_a_host_atom_Å": 0.19, "percent_of_the_trapped_carrier_on_the_guest": 99}}}, "HSE06": {"moments_and_shares": "Hirshfeld's and Voronoi's, in our DFT code", "nearest_atoms_of_the_replaced_atom_Å": {"O": [2.18, 2.18, 2.18, 2.18, 2.19, 2.19]}, "by_charge": {"+1": {"nearest_atoms_Å": {"O": [2.24, 2.24, 2.24, 2.25, 2.25, 2.25, 2.75]}, "guest_off_its_site_Å": 0.09, "largest_move_of_a_host_atom_Å": 0.19, "the_cell's_moment_μB": 0, "highest_filled_orbital": {"eV": -0.14, "percent_on_the_guest": 0}, "lowest_empty_orbital": {"eV": 3.82, "percent_on_the_guest": 96}}, "0": {"nearest_atoms_Å": {"O": [2.35, 2.35, 2.36, 2.36, 2.36, 2.36, 2.8]}, "guest_off_its_site_Å": 0.04, "largest_move_of_a_host_atom_Å": 0.2, "the_cell's_moment_μB": 1, "moment_on_the_guest_μB": 0.99, "highest_filled_orbital": {"eV": 2.64, "percent_on_the_guest": 96}, "lowest_empty_orbital": {"eV": 4.19, "percent_on_the_guest": 0}}}}, "DD-RSH-CAM": {"moments_and_shares": "Hirshfeld's and Voronoi's, in our DFT code", "nearest_atoms_of_the_replaced_atom_Å": {"O": [2.18, 2.18, 2.18, 2.18, 2.19, 2.19]}, "by_charge": {"+1": {"nearest_atoms_Å": {"O": [2.23, 2.24, 2.24, 2.25, 2.25, 2.26, 2.73]}, "guest_off_its_site_Å": 0.11, "largest_move_of_a_host_atom_Å": 0.19, "the_cell's_moment_μB": 0, "highest_filled_orbital": {"eV": -0.12, "percent_on_the_guest": 0}, "lowest_empty_orbital": {"eV": 5.6, "percent_on_the_guest": 1}}, "0": {"nearest_atoms_Å": {"O": [2.35, 2.35, 2.36, 2.36, 2.36, 2.37, 2.79]}, "guest_off_its_site_Å": 0.05, "largest_move_of_a_host_atom_Å": 0.21, "the_cell's_moment_μB": 1, "moment_on_the_guest_μB": 1.0, "highest_filled_orbital": {"eV": 1.68, "percent_on_the_guest": 95}, "lowest_empty_orbital": {"eV": 5.67, "percent_on_the_guest": 0}}}}}, "structure": {"host": {"relaxed_in": "r²SCAN", "relaxed_by": "our DFT code", "cell": {"a": 3.311, "c": 25.765}, "sites": [["Zn", "3a", 0, 0, 0], ["In", "3a", 0, 0, 0.2157], ["Ga", "3a", 0, 0, 0.4317], ["O", "3a", 0, 0, 0.0977], ["O", "3a", 0, 0, 0.3553], ["O", "3a", 0, 0, 0.5074], ["O", "3a", 0, 0, 0.9235]], "starting_structure": "a calculated one from the Materials Project"}, "defect_in_r²SCAN": {"supercell_vectors_Å": [[-4.966, -8.601, 0.0], [4.966, -8.601, 0.0], [-1.655, -4.779, 8.588]], "the_16_nearest_atoms_from_the_guest_by_charge_Å": {"+1": [["O", 1.76, -1.02, -1.01], ["O", -1.76, -1.02, -1.01], ["O", 0.0, 2.03, -1.01], ["O", -1.7, 0.98, 1.16], ["O", 0.0, -1.96, 1.16], ["O", 1.7, 0.98, 1.16], ["O", 0.0, 0.0, -2.77], ["In", -1.68, -2.9, 0.08], ["In", 1.68, 2.91, 0.08], ["In", 1.68, -2.91, 0.09], ["In", -1.68, 2.91, 0.09], ["In", -3.36, 0.0, 0.09], ["In", 3.36, 0.0, 0.09], ["Ga", 1.68, -0.97, -2.97], ["Ga", 0.0, 1.93, -2.97], ["Ga", -1.67, -0.96, -2.97]], "0, not settled": [["O", 1.8, -1.04, -1.05], ["O", -1.76, 1.02, 1.13], ["O", -0.01, -2.02, 1.15], ["O", 1.75, 1.02, 1.15], ["O", 0.0, 2.08, -1.05], ["O", -1.8, -1.04, -1.05], ["O", 0.0, 0.0, -2.8], ["In", -1.68, -2.89, 0.06], ["In", 1.67, -2.9, 0.07], ["In", 1.67, 2.9, 0.06], ["In", 3.35, 0.0, 0.07], ["In", -3.35, 0.0, 0.07], ["In", -1.68, 2.9, 0.07], ["Ga", 1.68, -0.97, -2.98], ["Ga", -1.68, -0.96, -2.98], ["Ga", 0.0, 1.93, -2.98]]}}}, "notes": {"on all the methods": ["Charges from +1 to −1 were calculated, in a supercell of 63 atoms whose images lie 9.9 Å apart. There, at one mean-value k-point, away from Γ, VASP relaxed 16 defect structures with PBEsol, and then, with r²SCAN, the best at each charge that the defect held. A relaxation stops, often at its first step in the second functional, once it is predicted to gain under 4 meV more in the first or 8 meV in the second (16 after its first step), and that gain is counted. One that runs out of steps may have up to 50 meV left. The size correction (after Kumagai and Oba) uses a static permittivity of 9.4 to 13.0 by axis. Of the structures in PBEsol, 4 began from random distortions, at a charge of +1. Where PBEsol left other forms near the best there, the lowest few were relaxed in r²SCAN too. That stage found no clearly lower state that is counted.", "Only the nearest neighbours are listed, so longer bonds may be left out.", "Every value leaves out spin–orbit coupling, which in r²SCAN narrows the host's gap by 0.02 eV (1%).", "The host was relaxed with its symmetry kept. On a coarser k-mesh that both codes took, VASP's gap with the supercell's PAW files differs from our DFT code's in HSE06 by −0.051 eV (−1.7%), and in DD-RSH-CAM by −0.065 eV (−1.5%). The conduction-band bottom is set by our DFT code's gap, so depths below it from VASP's cells would change by as much against VASP's own.", "DD-RSH-CAM's share of exact exchange comes from the electronic permittivity in r²SCAN, and wasn't made self-consistent. Fitted to the screening in the random-phase approximation on r²SCAN's bands, its inverse range is 1.45 Å⁻¹.", "The search can still miss a lower structure. In 91 settled defects of a random sample, twelve further random starting structures at each charge that they held lowered the least energy at some Fermi level by over 0.1 eV in 11, in r²SCAN's first supercell. The median of those falls was 0.4 eV (17% of the gap), and the largest 1.9 eV. Counting unstable charges too, 27 of 424 states fell by over 0.1 eV. This record's values include no such further random structures.", "To scale any error here, 0.1 eV is 3.3% of this crystal's gap in HSE06. The tests and other runs of ours that the methods' notes cite mostly used earlier builds of the programs."], "on r²SCAN": ["Aligned by the mean electrostatic potential, HSE06's valence-band top lies 0.96 eV below r²SCAN's, and its conduction-band bottom 0.32 eV above r²SCAN's, whose gap is 1.76 eV with the supercell's settings. Unless it is said below, a deep level stays put while those edges move, so its depth changes by that edge's shift.", "With r²SCAN, VASP also relaxed the states that are stable or nearly so in a larger supercell, of 175 atoms whose images lie 12.8 Å apart, and corrected them likewise. That changed their energies by −0.04 eV at +1 and −0.07 eV at 0 with the electron trapped. The results include those changes, while the structures and the relaxation that follows a capture are the first cell's. Any other charge takes the change of the nearest one that was repeated without a trapped carrier. Counting from the valence-band top, the first cell alone gave (+1/0) at 1.98 eV. Not all of that is settled.", "It isn't known whether the defect can turn negative.", "At a charge of +1, it has 6 O at 2.28 Å, where In had 6 O at 2.19 Å. At a charge of 0 the defect has the localised electron. 99% of its orbital is on one Ce. The Ce's 7 bonds to O, of 2.27 to 2.77 Å, lengthen by between 0.03 and 0.06 Å.", "These energies put the crystal 22 meV per atom above its competing phases of other formulas, which is within the functional's error, so it is taken as level with them, which narrows the chemical potentials' range or fixes them.", "The following capture's numbers are only for information, and aren't settled, since the energy of one of its two charges isn't. At a charge of 0 the defect can capture a hole from the valence-band top, which frees 1.95 eV. The atoms then move, by 0.9 amu^½ Å in mass-weighted distance, and give 0.62 eV to phonons, so the emission peaks at 1.32 eV. Of that relaxation, 0.32 eV is the correction for the cell's size, mostly for the ions' polarisation beyond it. The motion and its forces are only those within the cell. By the forces that set off that motion, the phonons' mean energy is 64 meV, and so the Huang–Rhys factor is 9.7. That makes the band 0.47 eV wide at half its height in the cold, and 0.51 eV at 300 K. The two states' parabolas cross 0.71 eV up, which is the classical barrier to capture without light. Any error in HSE06's gap passes into these energies.", "Where Ce has a partly filled d or f shell, its levels are less sure, since r²SCAN misplaces such a shell. Spin–orbit coupling is left out, though it is strong in the f shell of Ce. At a charge of −1 the extra electrons spread widely from each of the search's usual starting structures that settled in PBEsol, whose conduction band lies too low. So four distorted starting structures were relaxed again at a k-point where that band lies 1.12 eV higher. None gave a settled structure with those electrons localised in the gap. A DX centre isn't ruled out.", "At a charge of 0 the electron settles deeply on Ce, whose empty levels r²SCAN may put far too low, so that charge's energy and levels aren't settled.", "These numbers aren't settled, and are only for information. With the Fermi level at the valence-band top, the formation energy came out at 0.18 eV at a charge of 0. A localised carrier's energy is from an orbital of the distorted cell without it, and moves with its band edge from r²SCAN to HSE06. Counted from the valence-band top, the runs put the level (+1/0) at 1.95 eV.", "O₂ is taken as no richer than at 1000 K and 1 bar, and all else is at 0 K. With the Fermi level less than 1.77 eV above the valence-band top its energy is below zero, so it would form until it had pushed the Fermi level back.", "HSE06 often makes so wide a gap too narrow, by a few tenths of an eV or, in the widest, by over 2 eV, so levels may lie further from one edge or both than is given, and one just inside the true gap may be missed. The edges' error also passes into the formation energies of charged states, and of those with a shallow or localised carrier.", "The chemical potentials rest on energies at 0 K in r²SCAN, by our DFT code, of the elements, the host and any competing phases, each relaxed within its symmetry and searched for lower magnetic states in small cells. Those phases were picked from lists of known and predicted crystals by earlier calculations and learned potentials' estimates, so one may have been missed. Unmeasured cells that seem to be only the host with a little of the guest weren't counted.", "The potentials depend on a compound of which our lists have no measured structure. If it isn't really so stable, the defect would usually cost less."], "on HSE06": ["Our DFT code then relaxed the perfect cell and two of the defect's structures in HSE06, on the same lattice. The perfect cell's atoms moved by up to 0.01 Å, which gained 0.02 eV, and the defect's structures were given the same moves beforehand. The valence-band top and the gap of 3.06 eV are HSE06's by our DFT code for the crystal's own cell, whose atoms were relaxed likewise, but on a k-mesh and with its symmetry kept. That widened the gap by 0.03 eV.", "At each structure's end our DFT code searched for a lower electronic state, with the net spin free. The atoms were held in that search, so it can miss a state that is lower only once they have moved. For the states that count it found none more than 0.03 eV lower.", "With r²SCAN, VASP also relaxed the states that are stable or nearly so in a larger supercell, of 175 atoms whose images lie 12.8 Å apart, and corrected them likewise. That changed their energies by −0.04 eV at +1 and −0.07 eV at 0. HSE06 wasn't run in that cell, and its energies at those charges are given the same changes. Any other charge takes the change of the nearest one that was repeated without a trapped carrier. Where its own electron is spread and not trapped, that state takes the change of the one without it.", "As the Fermi level rises through the gap, the defect's charge goes from +1 to 0. (+1/0) lies 2.72 eV above the valence-band top and 0.34 eV below the conduction-band bottom. No negative state was found to be stable in the gap (but no starting structure put a second electron into the first one's distortion).", "Counting from the valence-band top, the study from r²SCAN's energies, in HSE06's gap of 3.03 eV on r²SCAN's structure, has (+1/0) at 1.95 eV. That study's energy at a charge of 0 isn't plain r²SCAN's, whose self-interaction tends to spread a carrier. The trapped electron's energy is taken from its orbital, as calculated in the same structure without that carrier. Not all of that study's levels are settled.", "At a charge of +1, it has 6 O at 2.25 Å, where In had 6 O at 2.18 Å. At a charge of 0, with one unpaired electron and 98% of the atoms' spin on one Ce, it has 7 O at 2.35 to 2.80 Å, where In had 6 O at 2.18 Å.", "The defect's own relaxation in HSE06 gained 0.05 eV at +1 and 0.05 eV at 0. With self-interaction taken out, the study in r²SCAN traps an electron 1.08 eV from the conduction-band bottom, at a charge of 0. Methods can differ by half an eV or more on such a carrier, even on one structure.", "At a charge of 0 the defect can capture a hole from the valence-band top, which frees 2.72 eV. The atoms then move, by 1.4 amu^½ Å in mass-weighted distance, and give 1.06 eV to phonons, so the emission peaks at 1.66 eV. Of that relaxation, 0.34 eV is the correction for the cell's size, mostly for the ions' polarisation beyond it. The motion and its forces are only those within the cell. By the forces that set off that motion, the phonons' mean energy is 64 meV, and so the Huang–Rhys factor is 17. That makes the band 0.61 eV wide at half its height in the cold, and 0.67 eV at 300 K. The two states' parabolas cross 0.65 eV up, which is the classical barrier to capture without light. Any error in HSE06's gap passes into these energies. Stiff modes rule the phonons' mean energy, so the Huang–Rhys factor is a lower bound. This isn't the light of a transition within Ce's own d or f shells, which wasn't calculated. This hybrid's light, as it's calculated here, wasn't checked against measurement.", "Where Ce has a partly filled d or f shell, its levels are less sure, since its starting structures and spins come from semilocal functionals, and a hybrid too can misplace such a shell. Spin–orbit coupling is left out, though it is strong in the f shell of Ce. At a charge of −1 the extra electrons spread widely from each of the search's usual starting structures that settled in PBEsol, whose conduction band lies too low. So four distorted starting structures were relaxed again at a k-point where that band lies 1.12 eV higher. None gave a settled structure with those electrons localised in the gap. A DX centre isn't ruled out.", "HSE06 often makes so wide a gap too narrow, by a few tenths of an eV or, in the widest, by over 2 eV, so levels may lie further from one edge or both than is given, and one just inside the true gap may be missed."], "on DD-RSH-CAM": ["Our DFT code then relaxed the perfect cell and two of the defect's structures in DD-RSH-CAM, on the same lattice. The perfect cell's atoms moved by up to 0.02 Å, which gained 0.06 eV, and the defect's structures were given the same moves beforehand. The valence-band top and the gap of 4.49 eV are DD-RSH-CAM's by our DFT code for the crystal's own cell, whose atoms were relaxed likewise, but on a k-mesh and with its symmetry kept. That widened the gap by 0.06 eV. DD-RSH-CAM's share of exact exchange falls from 100% at short range to 24% at long range, which is the inverse of the crystal's electronic permittivity, and is half way between at 0.3 Å.", "At each structure's end our DFT code searched for a lower electronic state, with the net spin free. The atoms were held in that search, so it can miss a state that is lower only once they have moved. For the states that count it found none more than 0.03 eV lower.", "With r²SCAN, VASP also relaxed the states that are stable or nearly so in a larger supercell, of 175 atoms whose images lie 12.8 Å apart, and corrected them likewise. That changed their energies by −0.04 eV at +1 and −0.07 eV at 0. DD-RSH-CAM wasn't run in that cell, and its energies at those charges are given the same changes. Any other charge takes the change of the nearest one that was repeated without a trapped carrier. Where its own electron is spread and not trapped, that state takes the change of the one without it.", "As the Fermi level rises through the gap, the defect's charge goes from +1 to 0. (+1/0) lies 3.86 eV above the valence-band top and 0.63 eV below the conduction-band bottom. No negative state was found to be stable in the gap (but no starting structure put a second electron into the first one's distortion).", "Counting from the valence-band top, the study from r²SCAN's energies, in HSE06's gap of 3.0 eV, has (+1/0) at 1.95 eV. That puts (+1/0) 1.08 eV below HSE06's conduction-band bottom. That study's energy at a charge of 0 isn't plain r²SCAN's, whose self-interaction tends to spread a carrier. The trapped electron's energy is taken from its orbital, as calculated in the same structure without that carrier. Not all of that study's levels are settled.", "At a charge of +1, it has 6 O at 2.25 Å, where In had 6 O at 2.18 Å. At a charge of 0, with one unpaired electron and 98% of the atoms' spin on one Ce, it has 7 O at 2.35 to 2.79 Å, where In had 6 O at 2.18 Å.", "The defect's own relaxation in DD-RSH-CAM gained 0.06 eV at +1 and 0.07 eV at 0. With self-interaction taken out, the study in r²SCAN traps an electron 1.08 eV from the conduction-band bottom, at a charge of 0. Methods can differ by half an eV or more on such a carrier, even on one structure.", "At a charge of 0 the defect can capture a hole from the valence-band top, which frees 3.86 eV. The atoms then move, by 1.5 amu^½ Å in mass-weighted distance, and give 1.24 eV to phonons, so the emission peaks at 2.61 eV. Of that relaxation, 0.35 eV is the correction for the cell's size, mostly for the ions' polarisation beyond it. The motion and its forces are only those within the cell. By the forces that set off that motion, the phonons' mean energy is 66 meV, and so the Huang–Rhys factor is 19. That makes the band 0.68 eV wide at half its height in the cold, and 0.73 eV at 300 K. The two states' parabolas cross 1.4 eV up, which is the classical barrier to capture without light. Any error in DD-RSH-CAM's gap passes into these energies. Stiff modes rule the phonons' mean energy, so the Huang–Rhys factor is a lower bound. This isn't the light of a transition within Ce's own d or f shells, which wasn't calculated. This hybrid's light, as it's calculated here, wasn't checked against measurement.", "Where Ce has a partly filled d or f shell, its levels are less sure, since its starting structures and spins come from semilocal functionals, and a hybrid too can misplace such a shell. Spin–orbit coupling is left out, though it is strong in the f shell of Ce. At a charge of −1 the extra electrons spread widely from each of the search's usual starting structures that settled in PBEsol, whose conduction band lies too low. So four distorted starting structures were relaxed again at a k-point where that band lies 1.12 eV higher. None gave a settled structure with those electrons localised in the gap. A DX centre isn't ruled out.", "In our tests on oxides of Zn, Cd or main-group metals, DD-RSH-CAM's gap was usually wider than the measured one, in nine of them by 0.7 eV on average. So this gap may be too wide, and levels may lie nearer one edge or both than is given."]}, "run_times": ["HSE06 single point, with a search for lower states, in our DFT code (63 atoms): 171 s on 8 vCPUs (AMD EPYC).", "HSE06 relaxation, with a search for lower states, in our DFT code (63 atoms): 124 s on 8 vCPUs (AMD EPYC).", "HSE06 band edges of the host in our DFT code (7 atoms): 11 s on 16 vCPUs (AMD EPYC).", "HSE06 relaxation of the host's own cell in our DFT code (7 atoms): 36 s on 8 vCPUs (AMD EPYC).", "HSE06 band edges of the host in our DFT code (7 atoms): 19 s on 8 vCPUs (AMD EPYC).", "HSE06 relaxation, with a search for lower states, in our DFT code, 2 runs (63 atoms): 24 to 31 s each on one H200.", "DD-RSH-CAM single point, with a search for lower states, in our DFT code (63 atoms): 296 s on 8 vCPUs (AMD EPYC).", "DD-RSH-CAM relaxation, with a search for lower states, in our DFT code (63 atoms): 214 s on 8 vCPUs (AMD EPYC).", "DD-RSH-CAM band edges of the host in our DFT code (7 atoms): 19 s on 16 vCPUs (AMD EPYC).", "DD-RSH-CAM relaxation of the host's own cell in our DFT code (7 atoms): 60 s on 8 vCPUs (AMD EPYC).", "DD-RSH-CAM band edges of the host in our DFT code (7 atoms): 63 s on 8 vCPUs (Intel Xeon).", "DD-RSH-CAM relaxation, with a search for lower states, in our DFT code, 2 runs (63 atoms): 40 to 93 s each on one H200.", "HSE06 single point, with a search for lower states, in our DFT code (63 atoms): 20 s on one H200.", "DD-RSH-CAM single point, with a search for lower states, in our DFT code (63 atoms): 24 s on one H200.", "HSE06 single point of a reference in our DFT code, 2 runs (1 atoms): 25 to 26 s each on 8 vCPUs (AMD EPYC).", "r²SCAN single point, with a search for lower states, in our DFT code, 3 runs (63 atoms): 30 to 87 s each on 8 vCPUs (AMD EPYC, Intel Xeon).", "r²SCAN single point of a reference in our DFT code, 2 runs (1 atoms): 3 to 4 s each on 8 vCPUs (AMD EPYC)."]}